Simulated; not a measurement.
{"formula": "Gd2O2(CN2)", "space_group": "P-3m1", "property": "band gap", "method": {"name": "HSE06, without phonons or spin–orbit coupling", "program": "dft", "known_error": "In our tests on crystals other than halides to which it gave 4 to 6 eV, HSE06 missed 14 measured band gaps by 0.4 eV on average, nearly always too narrow, and 28 edges of absorption by as much, either way."}, "notes": ["Whether the gap is direct is judged in the zone of the magnetic cell, which is twice as large as the crystal's primitive cell and folds its bands.", "HSE06 with spin–orbit coupling isn't set up here for magnets.", "The remaining notes are on the crystal's structure and ground state.", "r²SCAN can choose the wrong magnetic order, or give one to a crystal that really has none."], "values": {"band_gap_eV": 5.11, "gap_type": "direct", "least_direct_gap_eV": 5.11, "band_gap_with_spin_orbit_eV": null}, "structure": {"cell": {"a": 3.778, "c": 8.227}, "sites": [["Gd", "2d", "1/3", "2/3", 0.3211], ["C", "1a", 0, 0, 0], ["O", "2d", "1/3", "2/3", 0.6028], ["N", "2c", 0, 0, 0.1492]], "relaxed_in": "r²SCAN", "starting_structure": "a calculated one from the Materials Project"}, "ground_state": {"method": "r²SCAN", "program": "dft", "energy_above_hull_meV_per_atom": 0, "band_gap_eV": 4.12, "magnetic_order": "antiferromagnetic"}, "run_times": {"this_property": ["HSE06 single point with band energies (14 atoms, 36 k-points, bands at 5 k-points, spin-polarised): 29 s on 16 vCPUs (AMD EPYC)."]}}